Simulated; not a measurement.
{"formula": "Sc4TiSb5", "space_group": "I4/mmm", "property": "electric field gradients and quadrupole couplings", "method": {"name": "r²SCAN", "program": "dft", "known_error": "In our tests on 74 crystals, none a known magnet or with a U, 83 quadrupole couplings lay typically 10% from the measured ones, but small ones can be far off, and in four salts with nearly degenerate d orbitals Fe's Mössbauer splittings were mostly 1.6 to 3 times too large."}, "notes": ["The gradients are for atoms at rest. Vzz is the tensor's principal value of largest size. A coupling is the size of eQVzz/h, for the isotope's tabulated quadrupole moment Q (Stone, IAEA, INDC(NDS)-0833, 2021). A site's number counts its element's sites in the structure's order.", "Spin–orbit coupling is left out, which can move the gradients at and beside Sb. In our tests it moved some heavy elements' by next to nothing, and Bi's in Bi₂Se₃ by over half.", "The gradients are those of the magnetic state, whose order, uneven filling of the orbitals or slight distortion can give a site a gradient or an asymmetry that the structure's symmetry forbids. Where it makes a site's atoms differ, the largest is given. An NQR line leaves out the hyperfine field of that order, which would split it.", "The remaining notes are on the crystal's structure and ground state.", "r²SCAN can give a metal moments that are too large, or that the real one lacks, and can choose the wrong order."], "caution": "Some of these results are doubtful; see the notes after them.", "values": {"sites": {"Sc1": {"Vzz_1e21_V_per_m2": 0.83, "asymmetry": 0.02, "isotope": "45Sc", "quadrupole_coupling_size_MHz": 4.39, "highest_NQR_line_MHz": 0.94}, "Sc2": {"Vzz_1e21_V_per_m2": -0.08, "asymmetry": 0.04, "isotope": "45Sc", "quadrupole_coupling_size_MHz": 0.446, "highest_NQR_line_MHz": 0.095}, "Ti": {"Vzz_1e21_V_per_m2": -1.52, "asymmetry": 0.72, "isotope": "49Ti", "quadrupole_coupling_size_MHz": 9.07, "highest_NQR_line_MHz": 1.84}, "Sb1": {"Vzz_1e21_V_per_m2": -8.59, "asymmetry": 0.05, "Vzz_axis": "along c (towards a neighbouring Sc)", "isotope": "121Sb", "quadrupole_coupling_size_MHz": 113, "highest_NQR_line_MHz": 33.8}, "Sb2": {"Vzz_1e21_V_per_m2": 2.37, "asymmetry": 0.16, "Vzz_axis": "along c (along its bonds to Sc and Ti)", "isotope": "121Sb", "quadrupole_coupling_size_MHz": 31.1, "highest_NQR_line_MHz": 9.29}, "Sb3": {"Vzz_1e21_V_per_m2": 1.72, "asymmetry": 0.03, "Vzz_axis": "along c (towards a neighbouring Sc)", "isotope": "121Sb", "quadrupole_coupling_size_MHz": 22.5, "highest_NQR_line_MHz": 6.76}}}, "structure": {"cell": {"a": 4.121, "c": 29.087}, "sites": [["Sc", "4e", 0, 0, 0.1986], ["Sc", "4e", 0, 0, 0.4006], ["Ti", "2a", 0, 0, 0], ["Sb", "2b", 0, 0, 0.5], ["Sb", "4e", 0, 0, 0.0969], ["Sb", "4e", 0, 0, 0.3]], "relaxed_in": "r²SCAN", "starting_structure": "a calculated one from the Alexandria database"}, "ground_state": {"method": "r²SCAN", "program": "dft", "energy_above_hull_meV_per_atom": 48, "magnetic_order": "antiferromagnetic"}, "notes_on_the_results": {"notes": ["By Löwdin's projections, Sb1's p orbital along the axis of Vzz holds 1.35 electrons, and the two across it 1.31 each on average; Sb2's p orbital along the axis of Vzz holds 1.34 electrons, and the two across it 1.36 each on average; Sb3's p orbital along the axis of Vzz holds 1.36 electrons, and the two across it 1.36 each on average. These counts move charge from anions to cations, so they compare only between sites with like neighbours, and to about 0.03 electron. In our tests an imbalance of under 0.2 electron followed the gradient poorly.", "At Sc1, Sc2 and Ti, a coarser mesh of k-points may change the gradient by up to a quarter, or by 0.04 × 10²¹ V/m² where it is small."]}, "run_times": {"this_property": ["r²SCAN single point with electric field gradients, 2 runs (20 atoms, spin-polarised): 2.6 min (225 k-points) and 7.9 min (480 k-points) on 16 vCPUs (AMD EPYC).", "r²SCAN single point (20 atoms, 196 k-points, spin-polarised): 2.2 min on 16 vCPUs (AMD EPYC).", "Together these used 3.4 vCPU-hours."]}}